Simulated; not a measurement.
{"formula": "Al2SbAs", "space_group": "P-4m2", "property": "a dopant's or impurity's charge states, levels and formation energy", "of": {"defect": "Hf on Al's site"}, "series": ["Guests on Al's site in Al2SbAs (P-4m2)", "Hf on Al's site in different crystals"], "results": {"r²SCAN+rVV10": {"method": {"name": "r²SCAN+rVV10 supercell at one k-point, searched from several starting structures in PBEsol, corrected for its size, and set against HSE06's band edges, with the energies of the states that are stable or nearly so from a larger supercell of 96 atoms at four k-points", "program": "VASP 6.6.1 for the supercells and the alignment of the band edges, and our DFT code for the host's permittivities, gap in HSE06 and competing phases, with our own scripts for the search, the relaxations and the size correction", "known_error": "As it's run here, against 33 measured levels of 4d and 5d metals on a site (21 in Si or Ge), this method was 0.18 eV off on average, or 14% of the gap (35% at worst), and mostly too high, where guessing mid-gap is 26% off. Any that it didn't find in the gap (5) count as at its edge. That passed our mark. As it's run here, 16 levels of single donors were 0.12 eV from measured ones on average, or 39% of their mean depth. It gave no value for 4 more, which may be the harder ones. The tests of the method as it's run here weren't blind: the calculation, and our rules for which values count, were refined after results on those cases had been seen, though nothing was fitted to them. With earlier builds and no larger supercell, a blind test missed our pass mark on 20 donors, whose depths were 0.15 eV from measured ones on average (75% of the mean depth). Formation energies were checked only for 8 interstitial 3d metals in Si, and were 0.43 eV (16%) from measured ones on average, and mostly too low.", "formation_energies": "They are VASP's, all raised by 0.01 eV, which is our DFT code's difference from it on single points at a charge of +1, each with its own elements. That is because VASP's PAW files here are lighter."}, "values": {"host_band_gap_in_HSE06_eV": 1.33, "stable_charges": [1, 0], "further_charges_may_be_stable": true, "transition_levels": [{"charges": "+1/0", "rests_on": "the carrier's orbital in the distorted cell without it, which avoids self-interaction", "above_valence_band_eV": 1.13, "below_conduction_band_eV": 0.2, "kind": "electron localised at the defect"}], "formation_energy_with_fermi_level_at_valence_band_top_eV": {"+1": 1.32, "0": 2.46, "-1": 4.27}, "formation_energy_with_fermi_level_in_mid_gap_eV": 1.99, "growth_for_these_energies": {"favours_the_defect": "most", "chemical_potentials_from_elements_at_0_K_eV": {"Hf": -1.61, "Al": -0.48}, "in_equilibrium_with": ["the phases into which the crystal would decompose, in its place", "solid AlAs from the Materials Project", "solid HfAs from the Materials Project"]}, "unpaired_electrons": {"+1": 0, "0": 1}, "capture_of_a_carrier": {"charge_before": 0, "captures": "hole", "zero_phonon_line_eV": 1.13, "relaxation_energy_eV": 0.14, "mean_phonon_energy_meV": 27, "huang_rhys_factor": 5.1, "classical_barrier_to_nonradiative_capture_eV": 1.79, "emission_peak_if_radiative_eV": 1.0, "emission_width_at_300_K_eV": 0.21}}, "bader_charges": {"method": "Bader's partition of r²SCAN+rVV10's density in our DFT code, on VASP's structures and spins, in units of e. They are usually much smaller than formal charges.", "by_the_cell's_charge": {"+1": {"guest": 1.73, "atom_that_it_replaces": 1.99, "nearest_neighbours": [{"element": "Sb", "count": 2, "mean_charge": -1.66, "in_the_perfect_crystal": -1.91}, {"element": "As", "count": 2, "mean_charge": -1.9, "in_the_perfect_crystal": -2.06}]}}}, "second_code": {"method": "Our DFT code repeated the stable states in r²SCAN+rVV10 as single points on VASP's structures and spins, with its own PAW files and its own energies of the elements. It then searched each for a lower electronic state, with the spin free and the atoms held. The structures, the band edges, any change in a larger supercell and any hydrogen-like estimate are taken from the first calculation, so those aren't checked. For a localised carrier only the closed shell at its structure was repeated, since its energy is taken from that.", "levels_above_valence_band": {"(+1/0)": {"VASP_eV": 1.13, "dft_eV": 1.13, "difference_as_percent_of_the_gap": -0.2}}, "formation_energy_from_the_elements_in_mid_gap": {"VASP_eV": 0.85, "dft_eV": 0.85, "difference_as_percent": 0.8}, "search_by_charge": {"+1": "It found no state more than 0.05 eV lower."}}}, "HSE06": {"method": {"name": "HSE06 supercell at one k-point, with the atoms relaxed from where r²SCAN+rVV10 left them after a search in PBEsol, and corrected for its size, with r²SCAN+rVV10's changes of energy in a larger supercell of 96 atoms at four k-points", "program": "Our DFT code, after the semilocal runs in VASP 6.6.1, with our own scripts for the search, the relaxations and the size correction", "known_error": "As it's run here, against 33 measured levels of 4d and 5d metals on a site (21 in Si or Ge), this method was 0.12 eV off on average, or 10% of the gap (32% at worst), and mostly too high, where guessing mid-gap is 26% off. Any that it didn't find in the gap (6) count as at its edge. That passed our mark. As it's run here, 19 levels of single donors were 0.10 eV from measured ones on average, or 32% of their mean depth. It gave no value for 1 more, which may be the harder ones. The tests of the method as it's run here weren't blind: the calculation, and our rules for which values count, were refined after results on those cases had been seen, though nothing was fitted to them. With an earlier build of VASP, no larger supercell and the atoms held, a blind test missed our pass mark on 20 donors, whose depths were 0.13 eV from measured ones on average (59% of the mean depth)."}, "values": {"host_band_gap_eV": 1.34, "stable_charges": [1, 0], "further_charges_may_be_stable": true, "transition_levels": [{"charges": "+1/0", "above_valence_band_eV": 1.16, "below_conduction_band_eV": 0.18}], "capture_of_a_carrier": {"charge_before": 0, "captures": "hole", "zero_phonon_line_eV": 1.16, "relaxation_energy_eV": 0.16, "mean_phonon_energy_meV": 26, "huang_rhys_factor": 5.9, "classical_barrier_to_nonradiative_capture_eV": 1.6, "emission_peak_if_radiative_eV": 1.0, "emission_width_at_300_K_eV": 0.22}}}, "DD-RSH-CAM": {"method": {"name": "DD-RSH-CAM supercell at one k-point, with the atoms relaxed from where r²SCAN+rVV10 left them after a search in PBEsol, and corrected for its size, with r²SCAN+rVV10's changes of energy in a larger supercell of 96 atoms at four k-points", "program": "Our DFT code, after the semilocal runs in VASP 6.6.1, with our own scripts for the search, the relaxations and the size correction", "known_error": "As it's run here, against 31 measured levels of 4d and 5d metals on a site (21 in Si or Ge), this method was 0.17 eV off on average, or 13% of the gap (32% at worst), and mostly too high, where guessing mid-gap is 25% off. Any that it didn't find in the gap (6) count as at its edge. That passed our mark. It gave no value for 2 more. As it's run here, 20 levels of single donors were 0.15 eV from measured ones on average, or 50% of their mean depth, and mostly too deep. The tests of the method as it's run here weren't blind: the calculation, and our rules for which values count, were refined after results on those cases had been seen, though nothing was fitted to them. With an earlier build of VASP, no larger supercell and the atoms held, a blind test missed our pass mark on 17 donors, whose depths were 0.19 eV from measured ones on average (79% of the mean depth)."}, "values": {"host_band_gap_eV": 1.42, "stable_charges": [1, 0], "further_charges_may_be_stable": true, "transition_levels": [{"charges": "+1/0", "above_valence_band_eV": 1.18, "below_conduction_band_eV": 0.25}], "capture_of_a_carrier": {"charge_before": 0, "captures": "hole", "zero_phonon_line_eV": 1.18, "relaxation_energy_eV": 0.15, "mean_phonon_energy_meV": 27, "huang_rhys_factor": 5.6, "classical_barrier_to_nonradiative_capture_eV": 1.74, "emission_peak_if_radiative_eV": 1.03, "emission_width_at_300_K_eV": 0.22}}}}, "agreement": "The functionals r²SCAN+rVV10, HSE06 and DD-RSH-CAM agree that this defect can turn positive (a donor level), and that it is stable at a charge of +1 and 0. A level counts here however deep it is, and needn't dope the crystal. Further charges may be stable in each. The one level that can be compared is (+1/0): r²SCAN+rVV10, HSE06 and DD-RSH-CAM put it 85%, 87% and 83% of the way up their gaps, and differ by 4% of the gap. These results aren't independent: the hybrids start from r²SCAN+rVV10's structures and spins, or from each other's, and try no other charge, and r²SCAN+rVV10 takes HSE06's band edges.", "formation_energy_from_the_elements_in_mid_gap": {"about": "The guest comes from its element at 0 K, and any atom that it replaces returns to its own, so no compound limits their chemical potentials. The Fermi level is in the middle of HSE06's gap, and each method has its own lowest charge there. The elements have r²SCAN's structures and magnetic orders in each method, but for weak moments and moves worth under 0.05 eV, and any change that r²SCAN found in a larger supercell is added in each. Unless it's noted otherwise, the r²SCAN and rev-vdW-DF2 values are VASP's, shifted by our DFT code's difference from it on single points in r²SCAN. The HSE06 value comes from the same code and supercells as its levels, with no dispersion forces. The rev-vdW-DF2 value comes from single points in VASP on r²SCAN's structures and spins, at each charge within 0.5 eV of the lowest in r²SCAN. HSE06's and rev-vdW-DF2's formation energies haven't been checked against measurements. HSE06's value rests on elemental Hf, and a hybrid is poorly suited to a metal with partly filled d bands.", "r²SCAN+rVV10": {"program": "VASP, shifted towards our DFT code", "charge": 1, "energy_eV": 0.85}, "HSE06": {"program": "our DFT code", "charge": 1, "energy_eV": 0.99, "by_charge_with_fermi_level_at_valence_band_top_eV": {"+1": 0.32, "0": 1.48}}, "rev-vdW-DF2": {"program": "VASP, shifted towards our DFT code", "charge": 1, "energy_eV": 1.09}, "agreement": {"on_the_sign": "they agree", "spread_eV": 0.24, "spread_as_percent_of_the_mean_size": 25}}, "explaining_quantities": {"about": "These are for the first supercell, and the charges that came out stable, except those whose energy is only an estimate. Each functional relaxes from the last one's structure, and stops once it's predicted to gain under 8 meV more (16 in r²SCAN, after its first step), so distances may be a few hundredths of an Å off its own minimum, or still the last one's. One k-point can split bonds that should be equal, by as much as 6% for a soft centre in a narrow gap, and so a splitting of that size doesn't show a real distortion. A guest's move off its site may be false too. Orbitals are Kohn–Sham ones at the supercell's one k-point, which misses the band edges, and count from that functional's own valence-band top with no correction for the cell's charge, so they aren't transition levels. The nearest atoms needn't all be bonded.", "host_band_edges_on_r²SCAN+rVV10's_structure_with_the_mean_potentials_aligned": {"r²SCAN+rVV10": {"valence_band_top_eV": 0.0, "conduction_band_bottom_eV": 1.02}, "HSE06": {"valence_band_top_eV": -0.25, "conduction_band_bottom_eV": 1.08}}, "host_static_permittivity_in_r²SCAN_principal_values": [11.1, 11.1, 11.2], "r²SCAN+rVV10": {"moments_and_shares": "within VASP's atomic spheres", "nearest_atoms_of_the_replaced_atom_Å": {"As": [2.49, 2.5], "Sb": [2.63, 2.63]}, "by_charge": {"+1": {"no_atom_moved_in_this_functional": true, "nearest_atoms_Å": {"As": [2.58, 2.59], "Sb": [2.75, 2.75]}, "guest_off_its_site_Å": 0.13, "largest_move_of_a_host_atom_Å": 0.17, "the_cell's_moment_μB": 0, "highest_filled_orbital": {"eV": -0.37, "percent_on_the_guest": 2}, "lowest_empty_orbital": {"eV": 1.14, "percent_on_the_guest": 68}}, "0": {"nearest_atoms_Å": {"As": [2.61, 2.61], "Sb": [2.77, 2.78]}, "guest_off_its_site_Å": 0.29, "largest_move_of_a_host_atom_Å": 0.26, "percent_of_the_trapped_carrier_on_the_guest": 70}}}, "HSE06": {"moments_and_shares": "Hirshfeld's and Voronoi's, in our DFT code", "nearest_atoms_of_the_replaced_atom_Å": {"As": [2.5, 2.5], "Sb": [2.62, 2.62]}, "by_charge": {"+1": {"nearest_atoms_Å": {"As": [2.61, 2.61], "Sb": [2.76, 2.76]}, "guest_off_its_site_Å": 0.12, "largest_move_of_a_host_atom_Å": 0.18, "the_cell's_moment_μB": 0, "highest_filled_orbital": {"eV": -0.42, "percent_on_the_guest": 1}, "lowest_empty_orbital": {"eV": 1.54, "percent_on_the_guest": 37}}, "0": {"nearest_atoms_Å": {"As": [2.6, 2.61], "Sb": [2.81, 2.82]}, "guest_off_its_site_Å": 0.32, "largest_move_of_a_host_atom_Å": 0.27, "the_cell's_moment_μB": 1, "moment_on_the_guest_μB": 0.58, "highest_filled_orbital": {"eV": 0.92, "percent_on_the_guest": 48}, "lowest_empty_orbital": {"eV": 1.79, "percent_on_the_guest": 8}}}}, "DD-RSH-CAM": {"moments_and_shares": "Hirshfeld's and Voronoi's, in our DFT code", "nearest_atoms_of_the_replaced_atom_Å": {"As": [2.5, 2.5], "Sb": [2.62, 2.62]}, "by_charge": {"+1": {"nearest_atoms_Å": {"As": [2.61, 2.62], "Sb": [2.77, 2.77]}, "guest_off_its_site_Å": 0.13, "largest_move_of_a_host_atom_Å": 0.19, "the_cell's_moment_μB": 0, "highest_filled_orbital": {"eV": -0.42, "percent_on_the_guest": 1}, "lowest_empty_orbital": {"eV": 1.61, "percent_on_the_guest": 35}}, "0": {"nearest_atoms_Å": {"As": [2.61, 2.61], "Sb": [2.8, 2.8]}, "guest_off_its_site_Å": 0.32, "largest_move_of_a_host_atom_Å": 0.27, "the_cell's_moment_μB": 1, "moment_on_the_guest_μB": 0.55, "highest_filled_orbital": {"eV": 0.88, "percent_on_the_guest": 46}, "lowest_empty_orbital": {"eV": 1.84, "percent_on_the_guest": 9}}}}}, "structure": {"host": {"relaxed_in": "r²SCAN+rVV10", "relaxed_by": "our DFT code", "cell": {"a": 4.179, "c": 5.918}, "sites": [["Al", "2g", 0, 0.5, 0.2691], ["Sb", "1a", 0, 0, 0], ["As", "1c", 0.5, 0.5, 0.5]], "starting_structure": "an ordered model of a disordered alloy, made by putting other elements into a structure from the Materials Project or the Crystallography Open Database and relaxing it with the learned potential PET-OMat"}, "defect_in_r²SCAN+rVV10": {"supercell_vectors_Å": [[-4.179, -8.358, -5.918], [4.179, -8.358, 5.918], [-8.358, 4.179, 5.918]], "the_16_nearest_atoms_from_the_guest_by_charge_Å": {"+1": [["As", -2.24, -0.02, 1.28], ["As", 2.24, -0.01, 1.3], ["Sb", 0.0, -2.1, -1.77], ["Sb", 0.0, 2.09, -1.78], ["Al", -2.12, 2.1, 2.61], ["Al", 2.1, 2.11, 2.63], ["Al", -2.12, -2.14, 2.62], ["Al", 2.11, -2.13, 2.64], ["Al", -0.01, 4.15, -0.09], ["Al", 0.01, -4.17, -0.09], ["Al", 4.27, -0.01, -0.14], ["Al", -4.28, -0.02, -0.16], ["Al", 2.13, 2.07, -3.36], ["Al", -2.14, 2.08, -3.35], ["Al", -2.14, -2.1, -3.35], ["Al", 2.13, -2.1, -3.36]], "0": [["As", -2.32, -0.02, 1.18], ["As", 2.32, -0.01, 1.2], ["Sb", 0.0, 2.02, -1.9], ["Sb", -0.01, -2.04, -1.89], ["Al", -2.13, 2.11, 2.45], ["Al", 2.12, 2.12, 2.48], ["Al", -2.12, -2.15, 2.46], ["Al", 2.13, -2.14, 2.48], ["Al", 0.0, 4.11, -0.29], ["Al", 0.03, -4.13, -0.29], ["Al", 4.28, 0.0, -0.29], ["Al", -4.29, -0.02, -0.32], ["Sb", 0.0, 2.07, 4.02], ["Sb", 0.0, -2.09, 4.02], ["Al", 2.09, 2.07, -3.49], ["Al", 2.08, -2.09, -3.49]]}}}, "notes": {"on all the methods": ["Charges from +1 to −1 were calculated, in a supercell of 48 atoms whose images lie 11.1 Å apart. There, at one mean-value k-point, away from Γ, VASP relaxed 33 defect structures with PBEsol, and then, with r²SCAN+rVV10, the best at each charge that the defect held. A relaxation stops, often at its first step in the second functional, once it is predicted to gain under 4 meV more in the first or 8 meV in the second (16 after its first step), and that gain is counted. One that runs out of steps may have up to 50 meV left. The size correction (after Kumagai and Oba) uses a static permittivity of 11.1 to 11.2 by axis. Of the structures in PBEsol, 20 began from random distortions, at charges of +1, 0 and −1. Where PBEsol left other forms near the best there, the lowest few were relaxed in r²SCAN+rVV10 too. That stage found no clearly lower state that is counted.", "Only the nearest neighbours are listed, so longer bonds may be left out.", "Every value leaves out spin–orbit coupling, which in r²SCAN+rVV10 narrows the host's gap by 0.17 eV (17%). It is strong in the 5d shell of Hf, so any level or spin that involves that shell is less sure.", "The host was relaxed with its symmetry kept. On a coarser k-mesh that both codes took, VASP's gap with the supercell's PAW files differs from our DFT code's in HSE06 by +0.025 eV (+1.9%), and in DD-RSH-CAM by +0.101 eV (+7.2%). The conduction-band bottom is set by our DFT code's gap, so depths below it from VASP's cells would change by as much against VASP's own.", "DD-RSH-CAM's share of exact exchange comes from the electronic permittivity in r²SCAN, and wasn't made self-consistent. Fitted to the screening in the random-phase approximation on r²SCAN's bands, its inverse range is 1.17 Å⁻¹.", "The search can still miss a lower structure. In 91 settled defects of a random sample, twelve further random starting structures at each charge that they held lowered the least energy at some Fermi level by over 0.1 eV in 11, in r²SCAN's first supercell. The median of those falls was 0.4 eV (17% of the gap), and the largest 1.9 eV. Counting unstable charges too, 27 of 424 states fell by over 0.1 eV. This record's values include no such further random structures.", "To scale any error here, 0.1 eV is 7.5% of this crystal's gap in HSE06. The tests and other runs of ours that the methods' notes cite mostly used earlier builds of the programs."], "on r²SCAN+rVV10": ["Aligned by the mean electrostatic potential, HSE06's valence-band top lies 0.25 eV below r²SCAN+rVV10's, and its conduction-band bottom 0.06 eV above r²SCAN+rVV10's, whose gap is 1.02 eV with the supercell's settings. Unless it is said below, a deep level stays put while those edges move, so its depth changes by that edge's shift.", "With r²SCAN+rVV10, VASP also relaxed the states that are stable or nearly so in a larger supercell, of 96 atoms whose images lie 14.5 Å apart, and corrected them likewise. That changed their energies by +0.02 eV at +1, +0.07 eV at 0 and +0.08 eV at 0 with the electron trapped. In that cell they and the perfect crystal were last relaxed with four k-points in place of one, which by itself changed their energies by up to 0.05 eV, except that a state with a trapped or a widely spread carrier kept one, and takes that change from a state without it. The results include those changes, while the structures and the relaxation that follows a capture are the first cell's. Any other charge takes the change of the nearest one that was repeated without a trapped carrier. Counting from the valence-band top, the first cell alone gave (+1/0) at 1.07 eV.", "At the level (+1/0) the electron is localised on a single Hf (one with 2 As and 2 Sb neighbours). Its energy is taken from the orbital that it fills, in the distorted cell with that orbital empty, since r²SCAN would spread it out, and moves with the conduction-band bottom from r²SCAN to HSE06. It isn't known whether the defect can turn negative, since no starting structure put a second electron into the first one's distortion.", "At a charge of +1, it has 2 As at 2.59 Å and 2 Sb at 2.75 Å, where Al had 2 As at 2.50 Å and 2 Sb at 2.63 Å. At a charge of 0 the defect has the localised electron. 70% of its orbital is on one Hf. The Hf's 2 bonds to As, of 2.59 Å, lengthen by 0.02 Å, and its 2 bonds to Sb, of 2.75 Å, lengthen by 0.03 Å.", "These energies put the crystal 37 meV per atom above its competing phases of other formulas, so it is taken as level with them, which narrows the chemical potentials' range or fixes them.", "At a charge of 0 the defect can capture a hole from the valence-band top, which frees 1.13 eV. The atoms then move, by 2.8 amu^½ Å in mass-weighted distance, and give 0.14 eV to phonons, so the emission peaks at 1.00 eV. Of that relaxation, 0.04 eV is the correction for the cell's size, mostly for the ions' polarisation beyond it. The motion and its forces are only those within the cell. By the forces that set off that motion, the phonons' mean energy is 27 meV, and so the Huang–Rhys factor is 5.1. That makes the band 0.14 eV wide at half its height in the cold, and 0.21 eV at 300 K. The two states' parabolas cross 1.8 eV up, which is the classical barrier to capture without light. Any error in HSE06's gap passes into these energies. Stiff modes rule the phonons' mean energy, so the Huang–Rhys factor is a lower bound. This isn't the light of a transition within Hf's own d or f shells, which wasn't calculated. In our tests of an earlier version of this method in GaN, emission peaks were 0.15 to 0.9 eV too low, or 4 to 26% of its gap. This capture's relaxation rests on one k-point in the first supercell, and has no usable check on more. ", "Where Hf has a partly filled d or f shell, its levels are less sure, since r²SCAN misplaces such a shell.", "The chemical potentials rest on energies at 0 K in r²SCAN+rVV10, by our DFT code, of the elements, the host and any competing phases, each relaxed within its symmetry and searched for lower magnetic states in small cells. Those phases were picked from lists of known and predicted crystals by earlier calculations and learned potentials' estimates, so one may have been missed. Unmeasured cells that seem to be only the host with a little of the guest weren't counted.", "The formation energy depends only on the difference between the two chemical potentials, and other pairs may give the same."], "on HSE06": ["Our DFT code then relaxed the perfect cell and five of the defect's structures in HSE06, on the same lattice but without dispersion forces. The perfect cell's atoms moved by up to 0.01 Å, which gained 0.01 eV, and the defect's structures were given the same moves beforehand. The valence-band top and the gap of 1.34 eV are HSE06's by our DFT code for the crystal's own cell, whose atoms were relaxed likewise, but on a k-mesh and with its symmetry kept. That widened the gap by 0.01 eV.", "At each structure's end our DFT code searched for a lower electronic state, with the net spin free. The atoms were held in that search, so it can miss a state that is lower only once they have moved. For the states that count it found none more than 0.03 eV lower.", "With r²SCAN+rVV10, VASP also relaxed the states that are stable or nearly so in a larger supercell, of 96 atoms whose images lie 14.5 Å apart, and corrected them likewise. That changed their energies by +0.02 eV at +1 and +0.08 eV at 0. In that cell they and the perfect crystal were last relaxed with four k-points in place of one, which by itself changed their energies by up to 0.05 eV, except that a state with a trapped or a widely spread carrier kept one, and takes that change from a state without it. HSE06 wasn't run in that cell, and its energies at those charges are given the same changes. Any other charge takes the change of the nearest one that was repeated without a trapped carrier. Where its own electron is spread and not trapped, that state takes the change of the one without it.", "As the Fermi level rises through the gap, the defect's charge goes from +1 to 0. (+1/0) lies 1.16 eV above the valence-band top and 0.18 eV below the conduction-band bottom. No negative state was found to be stable in the gap (but no starting structure put a second electron into the first one's distortion).", "Counting from the valence-band top, the study from r²SCAN+rVV10's energies, in HSE06's gap of 1.33 eV on r²SCAN's structure, has (+1/0) at 1.13 eV. That study's energy at a charge of 0 isn't plain r²SCAN's, whose self-interaction tends to spread a carrier. The trapped electron's energy is taken from its orbital, as calculated in the same structure without that carrier.", "At a charge of +1, it has 2 As at 2.61 Å and 2 Sb at 2.76 Å, where Al had 2 As at 2.50 Å and 2 Sb at 2.62 Å. At a charge of 0, with one unpaired electron and 57% of the atoms' spin on one Hf, it has 2 As at 2.60 Å and 2 Sb at 2.81 Å, where Al had 2 As at 2.50 Å and 2 Sb at 2.62 Å, and lies 0.3 Å off the site.", "The defect's own relaxation in HSE06 gained 0.01 eV at +1, 0.01 eV at 0 and 0.01 eV at −1.", "At a charge of 0 the defect can capture a hole from the valence-band top, which frees 1.16 eV. The atoms then move, by 3.2 amu^½ Å in mass-weighted distance, and give 0.16 eV to phonons, so the emission peaks at 1.00 eV. Of that relaxation, 0.04 eV is the correction for the cell's size, mostly for the ions' polarisation beyond it. The motion and its forces are only those within the cell. By the forces that set off that motion, the phonons' mean energy is 26 meV, and so the Huang–Rhys factor is 5.9. That makes the band 0.15 eV wide at half its height in the cold, and 0.22 eV at 300 K. The two states' parabolas cross 1.6 eV up, which is the classical barrier to capture without light. Any error in HSE06's gap passes into these energies. Stiff modes rule the phonons' mean energy, so the Huang–Rhys factor is a lower bound. This isn't the light of a transition within Hf's own d or f shells, which wasn't calculated. This hybrid's light, as it's calculated here, wasn't checked against measurement. This capture's relaxation rests on one k-point in the first supercell, and has no usable check on more. ", "Where Hf has a partly filled d or f shell, its levels are less sure, since its starting structures and spins come from semilocal functionals, and a hybrid too can misplace such a shell."], "on DD-RSH-CAM": ["Our DFT code then relaxed the perfect cell and five of the defect's structures in DD-RSH-CAM, on the same lattice but without dispersion forces. The perfect cell's atoms moved by up to 0.01 Å, which gained 0.00 eV, and the defect's structures were given the same moves beforehand. The valence-band top and the gap of 1.42 eV are DD-RSH-CAM's by our DFT code for the crystal's own cell, whose atoms were relaxed likewise, but on a k-mesh and with its symmetry kept. That widened the gap by 0.01 eV. DD-RSH-CAM's share of exact exchange falls from 100% at short range to 11% at long range, which is the inverse of the crystal's electronic permittivity, and is half way between at 0.4 Å.", "At each structure's end our DFT code searched for a lower electronic state, with the net spin free. The atoms were held in that search, so it can miss a state that is lower only once they have moved. For the states that count it found none more than 0.03 eV lower.", "With r²SCAN+rVV10, VASP also relaxed the states that are stable or nearly so in a larger supercell, of 96 atoms whose images lie 14.5 Å apart, and corrected them likewise. That changed their energies by +0.02 eV at +1 and +0.08 eV at 0. In that cell they and the perfect crystal were last relaxed with four k-points in place of one, which by itself changed their energies by up to 0.05 eV, except that a state with a trapped or a widely spread carrier kept one, and takes that change from a state without it. DD-RSH-CAM wasn't run in that cell, and its energies at those charges are given the same changes. Any other charge takes the change of the nearest one that was repeated without a trapped carrier. Where its own electron is spread and not trapped, that state takes the change of the one without it.", "As the Fermi level rises through the gap, the defect's charge goes from +1 to 0. (+1/0) lies 1.18 eV above the valence-band top and 0.25 eV below the conduction-band bottom. No negative state was found to be stable in the gap (but no starting structure put a second electron into the first one's distortion).", "Counting from the valence-band top, the study from r²SCAN+rVV10's energies, in HSE06's gap of 1.3 eV, has (+1/0) at 1.13 eV. That puts (+1/0) 0.20 eV below HSE06's conduction-band bottom. That study's energy at a charge of 0 isn't plain r²SCAN's, whose self-interaction tends to spread a carrier. The trapped electron's energy is taken from its orbital, as calculated in the same structure without that carrier.", "At a charge of +1, it has 2 As at 2.61 Å and 2 Sb at 2.77 Å, where Al had 2 As at 2.50 Å and 2 Sb at 2.62 Å. At a charge of 0, with one unpaired electron and 55% of the atoms' spin on one Hf, it has 2 As at 2.61 Å and 2 Sb at 2.80 Å, where Al had 2 As at 2.50 Å and 2 Sb at 2.62 Å, and lies 0.3 Å off the site.", "The defect's own relaxation in DD-RSH-CAM gained 0.01 eV at +1, 0.01 eV at 0 and 0.01 eV at −1.", "At a charge of 0 the defect can capture a hole from the valence-band top, which frees 1.18 eV. The atoms then move, by 3.4 amu^½ Å in mass-weighted distance, and give 0.15 eV to phonons, so the emission peaks at 1.03 eV. Of that relaxation, 0.04 eV is the correction for the cell's size, mostly for the ions' polarisation beyond it. The motion and its forces are only those within the cell. By the forces that set off that motion, the phonons' mean energy is 27 meV, and so the Huang–Rhys factor is 5.6. That makes the band 0.15 eV wide at half its height in the cold, and 0.22 eV at 300 K. The two states' parabolas cross 1.7 eV up, which is the classical barrier to capture without light. Any error in DD-RSH-CAM's gap passes into these energies. Stiff modes rule the phonons' mean energy, so the Huang–Rhys factor is a lower bound. This isn't the light of a transition within Hf's own d or f shells, which wasn't calculated. This hybrid's light, as it's calculated here, wasn't checked against measurement. This capture's relaxation rests on one k-point in the first supercell, and has no usable check on more. ", "Where Hf has a partly filled d or f shell, its levels are less sure, since its starting structures and spins come from semilocal functionals, and a hybrid too can misplace such a shell."]}, "run_times": ["HSE06 single point, with a search for lower states, in our DFT code, 2 runs (48 atoms): 67 to 80 s each on 8 vCPUs (AMD EPYC).", "HSE06 relaxation, with a search for lower states, in our DFT code, 6 runs (48 atoms): 55 to 496 s each on 8 vCPUs (AMD EPYC, Intel Xeon).", "HSE06 band edges of the host in our DFT code (4 atoms): 5 s on 16 vCPUs (AMD EPYC).", "HSE06 relaxation of the host's own cell in our DFT code (4 atoms): 9 s on 8 vCPUs (AMD EPYC).", "HSE06 band edges of the host in our DFT code (4 atoms): 7 s on 8 vCPUs (AMD EPYC).", "DD-RSH-CAM single point, with a search for lower states, in our DFT code, 2 runs (48 atoms): 81 to 116 s each on 8 vCPUs (AMD EPYC, Intel Xeon).", "DD-RSH-CAM relaxation, with a search for lower states, in our DFT code, 6 runs (48 atoms): 111 to 931 s each on 8 vCPUs (AMD EPYC, Intel Xeon).", "DD-RSH-CAM band edges of the host in our DFT code (4 atoms): 6 s on 16 vCPUs (AMD EPYC).", "DD-RSH-CAM relaxation of the host's own cell in our DFT code (4 atoms): 16 s on 8 vCPUs (Intel Xeon).", "DD-RSH-CAM band edges of the host in our DFT code (4 atoms): 11 s on 8 vCPUs (AMD EPYC).", "HSE06 single point of a reference in our DFT code, 2 runs (1 to 2 atoms): 11 to 21 s each on 8 vCPUs (AMD EPYC).", "r²SCAN+rVV10 single point, with a search for lower states, in our DFT code, 3 runs (48 atoms): 30 to 112 s each on 8 vCPUs (AMD EPYC, Intel Xeon).", "r²SCAN+rVV10 single point of a reference in our DFT code, 2 runs (1 to 2 atoms): 4 to 6 s each on 8 vCPUs (AMD EPYC)."]}